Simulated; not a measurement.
{"subject": "Diffusion of Ta along the Σ3 (111)[1-10] symmetric tilt boundary of W (bcc)", "series": ["Solutes and the host's own atoms diffusing along the Σ3 (111)[1-10] symmetric tilt boundary of W (bcc), in which the moving element changes", "Diffusion of Ta along grain boundaries of W (bcc), in which the boundary changes", "Diffusion of Ta along the Σ3 (111)[1-10] symmetric tilt boundary of metals, in which the host changes"], "method": "Plane-wave PAW r²SCAN, at a cutoff of 330 eV, with no spin–orbit coupling, zero-point energy, tunnelling or entropy. The periodic cell has 120 sites and one defect, 9.0 Å from its images. Its size is fixed, as are the atoms at its second boundary, 14.1 Å away. The perfect crystal's cell has 128 sites, and meshes that are about as dense. A learned potential proposed the defect's forms and the hops between them, some of several atoms at once, within about 4.5 Å of the boundary. An optimiser of ours then relaxed on r²SCAN's forces the forms that might be lowest, and the forms and saddles of the lowest routes, aiming at 0.03 eV/Å, on 6 k-points and with a Gaussian smearing of 0.25 eV. Those runs had no spin. It passed by those of the host's hops that the potential, corrected by the case's DFT results, put about 0.3 eV or more under their route's top. Hops in which atoms pass from site to site in a ring round the cell were left out. Each relaxed hop was traced from end to end, in steps that move no atom by more than about 1 Å, so a short one may have no points but its ends and its top. No frequencies were calculated. Each energy is a single point on 30 k-points, with a search for lower electronic states, extrapolated from a smearing of 0.15 eV. There the program solves a few k-points and interpolates to the rest, and the search's trials take a coarser mesh. The other methods are such single points on r²SCAN's deciding structures, on 30 k-points, scaled to their own volume of W: PBEsol (330 eV, lengths × 0.9952) and RPBE (330 eV, lengths × 1.0091). Lengths, charges and moments are r²SCAN's. A route is a chain of hops that carries Ta on without end, at least partly along the named direction, and its migration barrier is its highest point over that defect's lowest form. A guest and its vacancy or extra atom travel together, within about half the cell's width, so routes on which they part are left out. Each activation energy counts from the lowest state in its own cell, so where the boundary binds the mover it can have a higher one than the crystal and still carry more. An activation energy adds the cost of forming that defect from the lowest state of Ta in the same cell, with the host's atoms taken from or given to the perfect crystal.", "known_errors": "In random cases without a gap, a second search, twice as hard and on another potential, changed the easiest direction's value by 0.03 eV on average (2% of the mean value), and by over 0.1 eV in 4 of 32, and the other direction's by 0.02 eV on average (1% of the mean value), and by over 0.1 eV in 3 of 32. In tests, mostly of metals' grain boundaries, a new search in a cell of about twice the area changed the easiest direction's value by 0.15 eV on average (8% of the mean value), and by over 0.1 eV in 7 of 12, and the other direction's by 0.13 eV on average (6% of the mean value), and by over 0.1 eV in 3 of 11. One ordered boundary or interface at 0 K isn't a real one, which is more disordered and has many routes.", "lab_check": "This sort missed its lab check, of activation energies in metals. Differences between guests in one metal were off by 0.41 eV, or 148% of their measured size. Differences between metals' self-diffusion were off by 0.50 eV, or 54% of their measured size. Most guests' measurements are of the triple product, which includes segregation, and were compared with the route's top over the guest in the perfect crystal. The median of three of our higher-energy boundaries stood for a polycrystal. Each was taken in its easiest direction, though a real polycrystal needs the harder ones too.", "clean_boundary": {"method": "r²SCAN", "crystal": "bcc", "sigma": 3, "disorientation_deg": 60.0, "energy_J_m2": 2.584, "excess_volume_A": 0.36, "work_of_separation_J_m2": 5.09, "roomiest_hole_radius_A": 2.16, "roomiest_hole_radius_in_the_bulk_A": 1.77, "repeat_in_coincidence_cells": 1, "found_by": "A search of 3,312 trials on interatomic potentials, ranked by the learned PET-MAD, varied the grains' slide, the boundary's number of atoms and its repeat, at the crystal's composition. r²SCAN relaxed the lowest candidates, and this is the lowest of those that ended soundly, or the simplest that ties with it. Another form lies within 3% of its energy."}, "in_the_perfect_crystal": [{"defect": "Ta on a site", "searched": {"PET-MAD": {"starts": 5, "forms": 1}, "r²SCAN": {"forms": 1}}, "forms": [{"form": "A", "Ta": {"neighbours_A": {"W": [2.76, 2.76, 2.76, 2.76, 2.76, 2.76, 2.76, 2.76, 3.17, 3.17, 3.17, 3.17, 3.17, 3.17]}, "next_atom_beyond_those_A": 4.49, "Voronoi_volume_A3": 16.2, "from_the_nearest_W_site_A": 0.0, "Bader_charge_e": 0.81}, "over_the_lowest_form_eV": {"r²SCAN": 0.0}}], "lowest_form_over_the_lowest_state_of_Ta_here_eV": {"r²SCAN": 0.0, "PBEsol": 0.0, "RPBE": 0.0}}, {"defect": "Ta in place of W, with one W vacancy", "searched": {"PET-MAD": {"starts": 25, "forms": 6, "paths": 15}, "r²SCAN": {"forms": 5, "paths": 2, "further_tops_looked_at": 1}}, "forms": [{"form": "A", "Ta": {"neighbours_A": {"W": [2.76, 2.76, 2.76, 2.76, 2.76, 2.76, 2.76, 2.76, 3.17, 3.17, 3.17, 3.17, 3.2, 3.2]}, "next_atom_beyond_those_A": 4.48, "Voronoi_volume_A3": 16.2, "from_the_nearest_W_site_A": 0.0, "Bader_charge_e": 0.79}, "emptiest_W_site_before_it_was_emptied": {"neighbours_A": {"W": [2.74, 2.74, 2.74, 2.74, 2.74, 2.74, 2.74, 2.74, 3.17, 3.17, 3.17, 3.17, 3.17, 3.17]}, "next_atom_beyond_those_A": 4.48, "Voronoi_volume_A3": 15.9}, "nearest_atom_to_that_site_now_A": 2.71, "Ta_to_that_A": 6.34, "over_the_lowest_form_eV": {"r²SCAN": 0.0}}, {"form": "B", "Ta": {"neighbours_A": {"W": [2.76, 2.76, 2.76, 2.76, 2.76, 2.76, 2.76, 2.78, 3.17, 3.17, 3.17, 3.17, 3.17, 3.19]}, "next_atom_beyond_those_A": 4.48, "Voronoi_volume_A3": 16.2, "from_the_nearest_W_site_A": 0.0, "Bader_charge_e": 0.81}, "emptiest_W_site_before_it_was_emptied": {"neighbours_A": {"W": [2.74, 2.74, 2.74, 2.74, 2.74, 2.74, 2.74, 2.74, 3.17, 3.17, 3.17, 3.17, 3.17, 3.17]}, "next_atom_beyond_those_A": 4.48, "Voronoi_volume_A3": 15.9}, "nearest_atom_to_that_site_now_A": 2.71, "Ta_to_that_A": 5.25, "over_the_lowest_form_eV": {"r²SCAN": 0.01}}, {"form": "C", "Ta": {"neighbours_A": {"W": [2.76, 2.76, 2.76, 2.76, 2.76, 2.76, 2.77, 2.77, 3.16, 3.16, 3.16, 3.16, 3.18, 3.18]}, "next_atom_beyond_those_A": 4.47, "Voronoi_volume_A3": 16.2, "from_the_nearest_W_site_A": 0.01, "Bader_charge_e": 0.82}, "emptiest_W_site_before_it_was_emptied": {"neighbours_A": {"W": [2.74, 2.74, 2.74, 2.74, 2.74, 2.74, 2.74, 2.74, 3.17, 3.17, 3.17, 3.17, 3.17, 3.17]}, "next_atom_beyond_those_A": 4.48, "Voronoi_volume_A3": 15.9}, "nearest_atom_to_that_site_now_A": 2.71, "Ta_to_that_A": 4.47, "over_the_lowest_form_eV": {"r²SCAN": 0.02}}, {"form": "D", "Ta": {"neighbours_A": {"W": [2.74, 2.74, 2.74, 2.78, 2.78, 2.78, 2.84, 3.11, 3.11, 3.11, 3.22, 3.22, 3.22]}, "next_atom_beyond_those_A": 4.38, "Voronoi_volume_A3": 17.9, "from_the_nearest_W_site_A": 0.09, "Bader_charge_e": 0.87}, "emptiest_W_site_before_it_was_emptied": {"neighbours_A": {"W": [2.74, 2.74, 2.74, 2.74, 2.74, 2.74, 2.74, 2.74, 3.17, 3.17, 3.17, 3.17, 3.17, 3.17]}, "next_atom_beyond_those_A": 4.48, "Voronoi_volume_A3": 15.9}, "nearest_atom_to_that_site_now_A": 2.66, "Ta_to_that_A": 2.66, "over_the_lowest_form_eV": {"r²SCAN": 0.03}}, {"form": "E", "Ta": {"neighbours_A": {"W": [2.76, 2.76, 2.76, 2.76, 2.76, 2.76, 2.77, 2.79, 3.17, 3.17, 3.17, 3.18, 3.18, 3.18]}, "next_atom_beyond_those_A": 4.48, "Voronoi_volume_A3": 16.2, "from_the_nearest_W_site_A": 0.01, "Bader_charge_e": 0.81}, "emptiest_W_site_before_it_was_emptied": {"neighbours_A": {"W": [2.74, 2.74, 2.74, 2.74, 2.74, 2.74, 2.74, 2.74, 3.17, 3.17, 3.17, 3.17, 3.17, 3.17]}, "next_atom_beyond_those_A": 4.48, "Voronoi_volume_A3": 15.9}, "nearest_atom_to_that_site_now_A": 2.7, "Ta_to_that_A": 5.48, "over_the_lowest_form_eV": {"r²SCAN": 0.06}}], "lowest_form_over_the_lowest_state_of_Ta_here_eV": {"r²SCAN": 3.57, "PBEsol": 3.39, "RPBE": 3.19}, "main_hops": [{"hop": 1, "between_forms": ["D", "D"], "atoms_that_move_A": [["Ta", 2.57]], "Ta_at_the_top": {"neighbours_A": {"W": [2.7, 2.7, 2.7, 2.7, 2.7, 2.7]}, "next_atom_beyond_those_A": 3.4, "Voronoi_volume_A3": 20.0, "Bader_charge_e": 0.81}, "top_over_its_two_ends_eV": {"r²SCAN": [1.61, 1.61]}, "top_over_the_lowest_form_eV": {"r²SCAN": 1.64}}, {"hop": 2, "between_forms": ["D", "C"], "atoms_that_move_A": [["W", 2.68]], "W_at_the_top": {"neighbours_A": {"W": [2.67, 2.67, 2.67, 2.71, 2.71, 2.71]}, "next_atom_beyond_those_A": 3.23, "Voronoi_volume_A3": 19.6, "Bader_charge_e": 0.09}, "top_over_its_two_ends_eV": {"r²SCAN": [1.88, 1.89]}, "top_over_the_lowest_form_eV": {"r²SCAN": 1.91}}], "lowest_route_in_any_direction": {"hops_in_a_repeat": 7, "repeat_A": 2.74, "highest_hop": 2, "migration_barrier_eV": {"r²SCAN": 1.91, "PBEsol": 1.78, "RPBE": 1.69}}}, {"defect": "Ta as an interstitial, or on a site beside an interstitial W atom", "not_calculated": "The learned potential put this defect's forms, and any routes that it found, over 1 eV above another's."}], "at_the_boundary": [{"defect": "Ta on a site", "searched": {"PET-MAD": {"starts": 21, "forms": 5}, "r²SCAN": {"forms": 1}}, "forms": [{"form": "A", "Ta": {"height_A": 0.0, "neighbours_A": {"W": [2.89, 2.89, 2.89, 2.89, 2.89, 2.89, 2.92, 2.92, 3.27, 3.28, 3.28, 3.28, 3.28, 3.28]}, "next_atom_beyond_those_A": 4.48, "Voronoi_volume_A3": 19.4, "from_the_nearest_W_site_A": 0.01, "Bader_charge_e": 1.0}, "over_the_lowest_form_eV": {"r²SCAN": 0.0}}], "lowest_form_over_the_lowest_state_of_Ta_here_eV": {"r²SCAN": 0.0, "PBEsol": 0.0, "RPBE": 0.0}}, {"defect": "Ta in place of W, with one W vacancy", "searched": {"PET-MAD": {"starts": 86, "forms": 81, "paths": 276}, "r²SCAN": {"forms": 4, "paths": 4, "further_tops_looked_at": 26}}, "forms": [{"form": "A", "Ta": {"height_A": 1.59, "neighbours_A": {"W": [2.77, 2.77, 2.8, 2.8, 2.97, 2.98, 3.12, 3.14, 3.16, 3.21, 3.35, 3.48, 3.51, 3.51]}, "next_atom_beyond_those_A": 3.87, "Voronoi_volume_A3": 19.7, "from_the_nearest_W_site_A": 0.49, "Bader_charge_e": 0.92}, "emptiest_W_site_before_it_was_emptied": {"height_A": 1.24, "neighbours_A": {"W": [2.49, 2.62, 2.7, 2.7, 2.7, 2.87, 2.87, 2.87, 3.07, 3.07, 3.07]}, "next_atom_beyond_those_A": 4.15, "Voronoi_volume_A3": 16.0}, "nearest_atom_to_that_site_now_A": 2.03, "Ta_to_that_A": 2.35, "over_the_lowest_form_eV": {"r²SCAN": 0.0}}, {"form": "B", "Ta": {"height_A": 1.55, "neighbours_A": {"W": [2.47, 2.59, 2.74, 2.76, 2.77, 2.86, 2.87, 2.88, 3.04, 3.07, 3.07]}, "next_atom_beyond_those_A": 4.03, "Voronoi_volume_A3": 16.2, "from_the_nearest_W_site_A": 0.3, "Bader_charge_e": 0.54}, "emptiest_W_site_before_it_was_emptied": {"height_A": 1.24, "neighbours_A": {"W": [2.49, 2.62, 2.7, 2.7, 2.7, 2.87, 2.87, 2.87, 3.07, 3.07, 3.07]}, "next_atom_beyond_those_A": 4.15, "Voronoi_volume_A3": 16.0}, "nearest_atom_to_that_site_now_A": 2.26, "Ta_to_that_A": 4.49, "host_atoms_well_off_their_sites": 4, "over_the_lowest_form_eV": {"r²SCAN": 0.7}}, {"form": "C", "Ta": {"height_A": 1.35, "neighbours_A": {"W": [2.58, 2.63, 2.82, 2.82, 2.84, 2.84, 2.92, 2.93, 3.05, 3.05]}, "next_atom_beyond_those_A": 3.44, "Voronoi_volume_A3": 17.5, "from_the_nearest_W_site_A": 0.69, "Bader_charge_e": 0.76}, "emptiest_W_site_before_it_was_emptied": {"height_A": 2.0, "neighbours_A": {"W": [2.7, 2.7, 2.7, 2.74, 2.74, 2.74, 2.75, 3.19, 3.19, 3.19, 3.27, 3.27, 3.27]}, "next_atom_beyond_those_A": 4.0, "Voronoi_volume_A3": 17.4}, "nearest_atom_to_that_site_now_A": 1.63, "Ta_to_that_A": 2.01, "host_atoms_well_off_their_sites": 2, "over_the_lowest_form_eV": {"r²SCAN": 1.04}}, {"form": "D", "Ta": {"height_A": 1.33, "neighbours_A": {"W": [2.5, 2.55, 2.76, 2.76, 2.78, 2.87, 2.88, 2.89, 2.94, 2.94, 2.94]}, "next_atom_beyond_those_A": 4.11, "Voronoi_volume_A3": 15.8, "from_the_nearest_W_site_A": 0.08, "Bader_charge_e": 0.59}, "emptiest_W_site_before_it_was_emptied": {"height_A": 2.0, "neighbours_A": {"W": [2.7, 2.7, 2.7, 2.74, 2.74, 2.74, 2.75, 3.19, 3.19, 3.19, 3.27, 3.27, 3.27]}, "next_atom_beyond_those_A": 4.0, "Voronoi_volume_A3": 17.4}, "nearest_atom_to_that_site_now_A": 1.7, "Ta_to_that_A": 5.2, "host_atoms_well_off_their_sites": 4, "over_the_lowest_form_eV": {"r²SCAN": 1.25}}], "lowest_form_over_the_lowest_state_of_Ta_here_eV": {"r²SCAN": 1.46, "PBEsol": 1.39, "RPBE": 1.38}, "main_hops": [{"hop": 1, "between_forms": ["A", "C"], "atoms_that_move_A": [["Ta", 1.66], ["W", 1.15], ["W", 1.13]], "Ta_at_the_top": {"height_A": 1.38, "neighbours_A": {"W": [2.7, 2.72, 2.72, 2.75, 2.76, 2.77, 2.77, 3.02, 3.22, 3.38, 3.39, 3.48]}, "next_atom_beyond_those_A": 4.11, "Voronoi_volume_A3": 17.9, "Bader_charge_e": 0.75}, "top_over_its_two_ends_eV": {"r²SCAN": [1.25, 0.22]}, "top_over_the_lowest_form_eV": {"r²SCAN": 1.25}}, {"hop": 2, "between_forms": ["D", "B"], "atoms_that_move_A": [["W", 1.43], ["W", 1.02], ["W", 0.99]], "W_at_the_top": {"height_A": 1.38, "neighbours_A": {"W": [2.68, 2.69, 2.71, 2.72, 2.75, 2.76, 2.76, 2.93, 3.08, 3.11, 3.4, 3.41]}, "next_atom_beyond_those_A": 4.15, "Voronoi_volume_A3": 16.9, "Bader_charge_e": -0.03}, "top_over_its_two_ends_eV": {"r²SCAN": [0.25, 0.79]}, "top_over_the_lowest_form_eV": {"r²SCAN": 1.49}}], "lowest_route_along_[1-10]": {"hops_in_a_repeat": 11, "repeat_A": {"[1-10]": 2.24, "[11-2]": 3.88}, "highest_hop": 2, "migration_barrier_eV": {"r²SCAN": 1.49, "PBEsol": 1.33, "RPBE": 1.28}}, "lowest_route_along_[11-2]": {"hops_in_a_repeat": 11, "repeat_A": {"[1-10]": 2.24, "[11-2]": 3.88}, "highest_hop": 2, "migration_barrier_eV": {"r²SCAN": 1.49, "PBEsol": 1.33, "RPBE": 1.28}}}, {"defect": "Ta as an interstitial, or on a site beside an interstitial W atom", "searched": {"PET-MAD": {"starts": 103, "forms": 13, "paths": 83}, "r²SCAN": {"forms": 3, "paths": 1}}, "forms": [{"form": "A", "Ta": {"height_A": 0.0, "neighbours_A": {"W": [2.71, 2.83, 2.83, 2.95, 2.95, 2.95, 2.95, 3.01, 3.01, 3.26, 3.26, 3.26, 3.26, 3.55, 3.56]}, "next_atom_beyond_those_A": 4.32, "Voronoi_volume_A3": 18.9, "from_the_nearest_W_site_A": 0.09, "Bader_charge_e": 0.94}, "W_atom_farthest_off_a_site": {"height_A": 0.0, "neighbours_A": {"W": [2.36, 2.36, 2.66, 2.66, 2.88, 2.88, 2.92, 2.93, 2.93, 2.93], "Ta": [2.71]}, "next_atom_beyond_those_A": 3.97, "Voronoi_volume_A3": 14.5, "from_the_nearest_W_site_A": 2.0}, "Ta_to_that_A": 2.71, "host_atoms_well_off_their_sites": 1, "over_the_lowest_form_eV": {"r²SCAN": 0.0}}, {"form": "B", "Ta": {"height_A": 2.86, "neighbours_A": {"W": [2.72, 2.74, 2.76, 2.8, 2.86, 2.92, 3.0, 3.0, 3.05, 3.11, 3.15, 3.24, 3.33, 3.37]}, "next_atom_beyond_those_A": 3.74, "Voronoi_volume_A3": 17.8, "from_the_nearest_W_site_A": 0.09, "Bader_charge_e": 0.9}, "W_atom_farthest_off_a_site": {"height_A": 0.15, "neighbours_A": {"W": [2.34, 2.42, 2.66, 2.7, 2.7, 2.75, 2.86, 2.87, 2.93, 2.99, 3.0]}, "next_atom_beyond_those_A": 3.74, "Voronoi_volume_A3": 14.5, "from_the_nearest_W_site_A": 1.85}, "Ta_to_that_A": 3.74, "host_atoms_well_off_their_sites": 2, "over_the_lowest_form_eV": {"r²SCAN": 0.46}}, {"form": "C", "Ta": {"height_A": 2.31, "neighbours_A": {"W": [2.39, 2.59, 2.73, 2.73, 2.75, 2.79, 2.79, 2.79, 3.05, 3.08, 3.08]}, "next_atom_beyond_those_A": 3.5, "Voronoi_volume_A3": 15.3, "from_the_nearest_W_site_A": 0.32, "Bader_charge_e": 0.62}, "W_atom_farthest_off_a_site": {"height_A": 0.08, "neighbours_A": {"W": [2.34, 2.67, 2.68, 2.68, 2.83, 2.83, 2.92, 2.93, 2.93, 2.99], "Ta": [2.39]}, "next_atom_beyond_those_A": 3.86, "Voronoi_volume_A3": 14.4, "from_the_nearest_W_site_A": 1.92}, "Ta_to_that_A": 2.39, "host_atoms_well_off_their_sites": 2, "over_the_lowest_form_eV": {"r²SCAN": 1.07}}], "lowest_form_over_the_lowest_state_of_Ta_here_eV": {"r²SCAN": 1.29, "PBEsol": 1.28, "RPBE": 1.26}, "main_hops": [{"hop": 1, "between_forms": ["C", "B"], "atoms_that_move_A": [["W", 2.61], ["Ta", 2.56]], "Ta_at_the_top": {"height_A": 2.63, "neighbours_A": {"W": [2.47, 2.54, 2.65, 2.67, 2.67, 2.82, 2.83, 3.01]}, "next_atom_beyond_those_A": 3.13, "Voronoi_volume_A3": 16.4, "Bader_charge_e": 0.62}, "top_over_its_two_ends_eV": {"r²SCAN": [1.54, 2.16]}, "top_over_the_lowest_form_eV": {"r²SCAN": 2.62}}], "lowest_route_along_[1-10]": {"hops_in_a_repeat": 6, "repeat_A": {"[1-10]": 2.24, "[11-2]": 3.88}, "highest_hop": 1, "migration_barrier_eV": {"r²SCAN": 2.62, "PBEsol": 2.42, "RPBE": 2.32}}, "lowest_route_along_[11-2]": {"hops_in_a_repeat": 6, "repeat_A": {"[1-10]": 2.24, "[11-2]": 3.88}, "highest_hop": 1, "migration_barrier_eV": {"r²SCAN": 2.62, "PBEsol": 2.42, "RPBE": 2.32}}}], "result": {"in the perfect crystal": {"carried_in_r²SCAN_by": "Ta in place of W, with one W vacancy", "activation_energy_eV": {"r²SCAN": 5.48, "PBEsol": 5.17, "RPBE": 4.88}}, "along [1-10]": {"carried_in_r²SCAN_by": "Ta in place of W, with one W vacancy", "activation_energy_eV": {"r²SCAN": 2.95, "PBEsol": 2.72, "RPBE": 2.66}}, "along [11-2]": {"carried_in_r²SCAN_by": "Ta in place of W, with one W vacancy", "activation_energy_eV": {"r²SCAN": 2.95, "PBEsol": 2.72, "RPBE": 2.66}}, "segregation_energy_eV_negative_if_bound": {"r²SCAN": -0.21, "PBEsol": -0.14, "RPBE": -0.18}, "easiest_top_over_the_lowest_state_in_the_perfect_crystal_eV": {"r²SCAN": 2.74, "PBEsol": 2.58, "RPBE": 2.47}, "easiest_direction_less_the_perfect_crystal_eV": {"r²SCAN": -2.53, "PBEsol": -2.45, "RPBE": -2.22}, "agreement": "The methods agree on the sign. In r²SCAN, PBEsol and RPBE the activation energy is lower along the boundary. They span 0.31 eV, or 12% of the largest.", "with_the_segregation_energy_counted": {"about": "That difference plus the segregation energy is the change in the activation energy of the flux of Ta, while it's dilute and in equilibrium with the perfect crystal. A strongly bound one soon fills its sites, and then gains less.", "easiest_direction_less_the_perfect_crystal_eV": {"r²SCAN": -2.74, "PBEsol": -2.59, "RPBE": -2.41}, "agreement": "The methods agree on the sign. In r²SCAN, PBEsol and RPBE that flux has a lower activation energy along the boundary. They span 0.33 eV, or 12% of the largest."}, "log10_rates": {"about": "The common logarithm of (kT/h) exp(−E/kT), per second, with that activation energy as E. The prefactor is assumed, and entropies and correlation are left out, so it may be off by a few powers of ten.", "at_100_C": {"easiest direction": {"r²SCAN": -27.0, "PBEsol": -23.8, "RPBE": -23.0, "spread": 4.0}, "perfect crystal": {"r²SCAN": -61.1, "PBEsol": -56.9, "RPBE": -53.0, "spread": 8.1}}, "at_400_C": {"easiest direction": {"r²SCAN": -8.9, "PBEsol": -7.2, "RPBE": -6.8, "spread": 2.1}, "perfect crystal": {"r²SCAN": -27.9, "PBEsol": -25.6, "RPBE": -23.4, "spread": 4.5}}}}, "structures": {"of": "Ta in place of W, with one W vacancy, at the boundary, relaxed in r²SCAN", "cell_A": [[8.9633, 0.0, 0.0], [4.4816, 7.7624, 0.0], [0.0, 0.0, 28.1601]], "boundary_at_z_A": 14.08, "symbols": "W W W W W W W W W W W W W W W W W W W W W W W W W W W W W W W W W W W W W W W W W W W W W W W W W W W W W W W W W W W W W W W W W W W W W W W W W W W W W W W W W W W W W W W W W W W W W W W W W W W W W W W W W W W W W W W W W W W W W W Ta", "lowest_form_A": [[0.0, 0.0, 0.0], [4.48, 2.59, 1.24], [2.24, 1.29, 2.0], [2.24, 1.29, 26.16], [4.48, 2.59, 26.92], [2.24, 3.88, 0.0], [6.72, 6.47, 1.24], [4.48, 5.18, 2.0], [4.48, 5.18, 26.16], [6.72, 6.47, 26.92], [4.48, 0.0, 0.0], [8.96, 2.59, 1.24], [6.72, 1.29, 2.0], [6.72, 1.29, 26.16], [8.96, 2.59, 26.92], [6.72, 3.88, 0.0], [11.2, 6.47, 1.24], [8.96, 5.18, 2.0], [8.96, 5.18, 26.16], [11.2, 6.47, 26.92], [0.0, 0.0, 2.92], [4.49, 2.59, 3.88], [2.25, 1.3, 4.78], [0.01, 0.01, 5.69], [4.49, 2.6, 6.64], [2.26, 1.3, 7.54], [0.01, 0.01, 8.48], [4.49, 2.6, 9.38], [2.27, 1.32, 10.31], [0.06, 0.03, 11.23], [-0.05, -0.03, 14.07], [2.22, 1.27, 14.87], [4.42, 2.54, 15.97], [0.0, -0.01, 16.9], [2.21, 1.27, 17.8], [4.46, 2.56, 18.77], [-0.01, -0.01, 19.68], [2.23, 1.28, 20.61], [4.47, 2.58, 21.53], [-0.01, -0.01, 22.47], [2.23, 1.28, 23.38], [4.47, 2.58, 24.28], [-0.0, -0.0, 25.24], [2.24, 3.88, 2.92], [6.73, 6.47, 3.88], [4.49, 5.18, 4.78], [2.25, 3.88, 5.7], [6.74, 6.48, 6.64], [4.5, 5.18, 7.54], [2.26, 3.9, 8.47], [6.74, 6.49, 9.38], [4.52, 5.18, 10.28], [2.25, 3.89, 11.23], [6.76, 6.72, 12.34], [4.53, 5.22, 12.84], [2.22, 3.93, 14.08], [4.43, 5.14, 15.29], [6.69, 6.48, 15.93], [2.21, 3.83, 16.91], [4.47, 5.15, 17.89], [6.7, 6.46, 18.77], [2.22, 3.86, 19.68], [4.47, 5.16, 20.62], [6.71, 6.46, 21.53], [2.23, 3.87, 22.47], [4.47, 5.17, 23.38], [6.72, 6.46, 24.28], [2.24, 3.88, 25.24], [4.49, 0.0, 2.92], [8.97, 2.59, 3.88], [6.73, 1.3, 4.78], [4.49, 0.01, 5.69], [8.98, 2.6, 6.64], [6.74, 1.3, 7.54], [4.5, 0.01, 8.47], [8.99, 2.6, 9.38], [6.74, 1.33, 10.29], [4.49, 0.0, 11.23], [9.2, 2.49, 12.36], [6.78, 1.31, 12.84], [4.52, -0.05, 14.08], [6.68, 1.25, 15.29], [8.96, 2.54, 15.93], [4.43, -0.01, 16.91], [6.7, 1.28, 17.89], [8.95, 2.56, 18.77], [4.46, -0.01, 19.68], [6.71, 1.28, 20.62], [8.95, 2.58, 21.53], [4.47, -0.01, 22.47], [6.71, 1.29, 23.38], [8.96, 2.58, 24.28], [4.48, -0.0, 25.24], [6.73, 3.88, 2.92], [11.21, 6.47, 3.88], [8.97, 5.18, 4.78], [6.73, 3.89, 5.69], [11.22, 6.48, 6.62], [8.98, 5.18, 7.53], [6.74, 3.89, 8.48], [11.23, 6.48, 9.38], [8.97, 5.18, 10.28], [6.75, 3.9, 11.22], [11.22, 6.48, 12.14], [8.95, 5.17, 12.83], [6.71, 3.87, 14.0], [8.96, 5.16, 15.28], [11.18, 6.44, 16.07], [6.7, 3.86, 16.91], [8.93, 5.15, 17.88], [11.18, 6.45, 18.78], [6.7, 3.87, 19.68], [8.95, 5.16, 20.62], [11.19, 6.46, 21.53], [6.71, 3.87, 22.47], [8.95, 5.17, 23.38], [11.2, 6.46, 24.28], [6.72, 3.88, 25.24], [4.26, 2.46, 12.49]], "top_of_the_easiest_route_A": [[0.0, 0.0, 0.0], [4.48, 2.59, 1.24], [2.24, 1.29, 2.0], [2.24, 1.29, 26.16], [4.48, 2.59, 26.92], [2.24, 3.88, 0.0], [6.72, 6.47, 1.24], [4.48, 5.18, 2.0], [4.48, 5.18, 26.16], [6.72, 6.47, 26.92], [4.48, 0.0, 0.0], [8.96, 2.59, 1.24], [6.72, 1.29, 2.0], [6.72, 1.29, 26.16], [8.96, 2.59, 26.92], [6.72, 3.88, 0.0], [11.2, 6.47, 1.24], [8.96, 5.18, 2.0], [8.96, 5.18, 26.16], [11.2, 6.47, 26.92], [-0.0, -0.0, 2.92], [4.48, 2.58, 3.88], [2.24, 1.29, 4.76], [-0.0, -0.01, 5.7], [4.48, 2.58, 6.63], [2.24, 1.28, 7.5], [-0.02, -0.04, 8.47], [4.49, 2.58, 9.41], [2.21, 1.29, 10.11], [0.03, 0.01, 11.25], [4.63, 3.04, 12.79], [0.03, 0.03, 14.15], [2.23, 1.31, 15.17], [4.49, 2.61, 15.99], [-0.01, 0.0, 16.92], [2.24, 1.31, 17.86], [4.48, 2.6, 18.77], [-0.0, 0.01, 19.68], [2.24, 1.3, 20.61], [4.48, 2.6, 21.53], [0.0, 0.0, 22.46], [2.24, 1.3, 23.38], [4.48, 2.59, 24.28], [0.0, 0.0, 25.24], [2.24, 3.88, 2.92], [6.72, 6.46, 3.88], [4.48, 5.17, 4.78], [2.24, 3.88, 5.7], [6.72, 6.46, 6.63], [4.47, 5.16, 7.56], [2.25, 3.9, 8.47], [6.71, 6.44, 9.39], [4.56, 5.11, 10.36], [2.24, 3.82, 11.26], [6.35, 6.1, 12.71], [2.26, 3.84, 14.17], [4.53, 5.17, 15.07], [6.71, 6.48, 15.99], [2.25, 3.91, 16.93], [4.48, 5.19, 17.84], [6.72, 6.48, 18.77], [2.24, 3.89, 19.68], [4.48, 5.18, 20.61], [6.72, 6.47, 21.53], [2.24, 3.89, 22.46], [4.48, 5.18, 23.38], [6.72, 6.47, 24.28], [2.24, 3.88, 25.24], [4.48, -0.0, 2.92], [8.96, 2.58, 3.88], [6.72, 1.29, 4.77], [4.48, -0.01, 5.7], [8.96, 2.58, 6.62], [6.72, 1.28, 7.54], [4.5, -0.02, 8.48], [8.96, 2.57, 9.35], [6.73, 1.33, 10.22], [4.38, 0.03, 11.3], [8.95, 2.61, 13.18], [6.61, 0.57, 12.67], [4.38, 0.06, 14.15], [6.7, 1.34, 15.16], [8.96, 2.6, 16.02], [4.49, 0.01, 16.92], [6.72, 1.3, 17.85], [8.96, 2.6, 18.78], [4.48, 0.01, 19.68], [6.72, 1.3, 20.61], [8.96, 2.6, 21.53], [4.48, 0.0, 22.47], [6.72, 1.3, 23.38], [8.96, 2.59, 24.29], [4.48, 0.0, 25.24], [6.72, 3.88, 2.92], [11.2, 6.46, 3.88], [8.96, 5.17, 4.77], [6.72, 3.88, 5.7], [11.21, 6.46, 6.65], [8.97, 5.17, 7.53], [6.71, 3.87, 8.46], [11.21, 6.46, 9.52], [8.92, 5.13, 10.2], [6.81, 3.82, 11.35], [12.25, 5.84, 12.7], [9.34, 5.47, 12.65], [6.8, 3.87, 14.1], [8.94, 5.19, 15.17], [11.21, 6.49, 15.88], [6.72, 3.9, 16.94], [8.97, 5.19, 17.85], [11.21, 6.48, 18.76], [6.72, 3.89, 19.68], [8.96, 5.19, 20.61], [11.2, 6.48, 21.52], [6.72, 3.89, 22.47], [8.96, 5.18, 23.38], [11.2, 6.47, 24.28], [6.72, 3.88, 25.24], [2.26, 1.28, 12.6]]}, "run_times": ["search for forms and paths on the learned potential PET-MAD, 18 runs (119 to 129 atoms): 1 to 4,774 s each on 8 vCPUs (AMD EPYC 9755).", "search for forms and paths on the learned potential PET-MAD, 2 runs (119 to 121 atoms): 884 to 1,639 s each on 16 vCPUs (AMD EPYC 9755).", "force constants on the learned potential PET-MAD, from which DFT's optimiser starts, 8 runs (119 to 121 atoms): 29 to 89 s each on 8 vCPUs (AMD EPYC 9755).", "r²SCAN relaxations of forms, paths and saddles in the DFT code, 12 runs (119 to 121 atoms): 11 to 145 s each on one H100.", "r²SCAN single point, with a search for lower electronic states, in the DFT code, 19 runs (119 to 128 atoms): 27 to 48 s each on one H100.", "PBEsol stresses of the perfect crystal, for its lattice, in the DFT code (1 atoms): 4 s on 16 vCPUs (AMD EPYC).", "PBEsol single point, with a search for lower electronic states, in the DFT code, 9 runs (119 to 128 atoms): 13 to 29 s each on one H100.", "RPBE stresses of the perfect crystal, for its lattice, in the DFT code (1 atoms): 5 s on 16 vCPUs (AMD EPYC).", "RPBE single point, with a search for lower electronic states, in the DFT code, 9 runs (119 to 128 atoms): 14 to 35 s each on one H100.", "r²SCAN single point, with a search for lower electronic states, in the DFT code, 2 runs (120 to 128 atoms): 241 to 453 s each on 16 vCPUs (AMD EPYC).", "PBEsol single point, with a search for lower electronic states, in the DFT code, 2 runs (120 to 128 atoms): 88 to 232 s each on 16 vCPUs (AMD EPYC).", "RPBE single point, with a search for lower electronic states, in the DFT code, 2 runs (120 to 128 atoms): 81 to 274 s each on 16 vCPUs (AMD EPYC).", "r²SCAN relaxations of forms, paths and saddles in the DFT code, 7 runs (127 to 128 atoms): 242 to 853 s each on 8 vCPUs (AMD EPYC 9755)."]}